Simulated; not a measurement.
{"material": "amorphous SiO₂/largely crystalline HfO₂ with an oxide layer of 75% Al and 25% Li", "family": "dipole layers between amorphous silica and largely crystalline hafnia", "design": {"dopant": "Al", "codopant": "Li", "share": 25}, "added_cations_1e14_per_cm2": {"Al": 5.44, "Li": 1.81}, "method": "Learned potentials made this structure. NEP89 quenched the two films, and PET-MAD relaxed them, and then, with every mass set to 25 u, melted the middle of the stack at 5000 K, held it at 3200 K for 4.5 ps, cooled it to 1400 K in 9 ps and then to 100 K, and relaxed it. r²SCAN at 500 eV (PAW, Γ point, dipole correction) then relaxed it for up to 12 steps, towards 0.12 eV/Å. Atoms tagged 0 stayed where the potentials put them, and those tagged 2 moved as one body. The undoped stacks' and crystalline oxides' values were calculated beforehand in the DFT code, with the same PAW files. A threshold shift is the vacuum step of a blank, which is the same stack with a layer of HfO₂, less this stack's.", "check_against_measurements": "This method missed its check: for six elements, differences between mean shifts were 0.32 V off, where 0.25 was allowed and predicting no change gives 0.44. That supports a large change's direction, and not its size. The other quantities are unchecked. Measured with Al alone, in other stacks: +40 mV for each 10¹⁴/cm² (Suarez-Segovia et al., IEEE Electron Device Letters), and +0.12 V for 0.56 nm of its oxide (Zheng et al., IEEE Transactions on Electron Devices, 2022). No measured shift was compared for Li.", "limits": "There is no silicon channel, gate metal or fixed charge, and the layer was put at the interface by hand. The potentials have no explicit long-range electrostatics. PET-MAD's energies favour large dipoles more than r²SCAN's do, so it probably exaggerates differences between layers. The slab's free faces can set its gap. The melt's height is fixed by an assumed volume for each oxide, which the added thickness mostly repeats.", "note": "This is one small glass. Its step scatters from glass to glass by 0.6 to 1.2 V, depending on the layer, so only the mean of many is a prediction. A state's shares are as the DFT code divides it among the atoms, and another division would give other shares.", "zero_of_the_shifts": "The blank only adds HfO₂ to HfO₂, which should shift nothing, yet its vacuum step lies 0.26 ± 0.05 V from that of the stack with no layer, for an unknown cause. So the zero of these shifts is unsure by about that much, and those from the blank were mostly more negative than the measured ones.", "threshold_shift_of_all_cells_V": {"mean": -0.305, "standard_error": 0.081, "cells": 128, "mean_from_the_stack_with_no_layer": -0.041}, "r2SCAN": {"vacuum_step_hafnia_less_silica_eV": 1.088, "slab_gap_eV": 3.238, "highest_filled_state_shares": {"O": 0.95, "Si": 0.0, "Hf": 0.05, "Al": 0.0, "Li": 0.0}, "lowest_empty_state_shares": {"O": 0.69, "Si": 0.27, "Hf": 0.0, "Al": 0.01, "Li": 0.03}, "threshold_shift_V": -1.972, "largest_force_left_eV_per_angstrom": 0.051, "dopants": {"Al": {"effective_coordination_number": 4.11, "oxygen_bond_angstrom": 1.79, "share_of_its_oxygens_on_Si": 0.32, "share_of_its_oxygens_on_Hf": 0.64}, "Li": {"effective_coordination_number": 3.19, "oxygen_bond_angstrom": 2.005, "share_of_its_oxygens_on_Si": 0.62, "share_of_its_oxygens_on_Hf": 0.38}}, "Si_O_Si_bridges": 44, "oxygens_on_one_Si": 8, "O_O_bonds": 0}, "structure_from_the_learned_potentials": {"cell_angstrom": [10.5, 10.5, 28.0], "elements": "O Si O O O O Si O O O Si O O Si O O Si Si Si O O Si O O O Si Si O Si O O O Si O O Si Si O O Si O Si O Si O O O O Si Si O O Si O O Si O O Si O O O O O O O Si O O O Si O O O Hf O O O O O Hf O O Hf O O Hf O O O Hf O O O Hf O O O Hf O Hf O O O O O O O O O O O Hf O O Hf Hf Hf O O Hf O O Hf Hf Hf Hf Hf Hf Hf O O O Hf Hf Hf O O O O O O Hf O Al Al O Al O Al O Li O O O O O Al Al O Li O", "tags": "010010001011001101110100101100110100100110001000000100100001011101101111112212221112112212212112212111222112122222112122222121222111111121111212111111111111111111", "positions_angstrom": [[7.891, 5.193, 6.285], [9.354, 1.873, 10.451], [6.822, 0.282, 8.015], [1.609, 0.13, 7.966], [1.908, 1.726, 10.23], [0.536, 1.276, 5.844], [8.693, 3.921, 6.949], [8.406, 7.182, 7.986], [4.03, 1.149, 11.761], [0.491, 7.145, 7.879], [8.822, 4.7, 10.046], [7.859, 1.752, 9.824], [2.058, 3.404, 5.335], [9.74, 7.282, 8.925], [9.779, 6.022, 10.011], [7.142, 9.135, 9.857], [4.563, 2.6, 8.224], [2.273, 8.162, 11.424], [3.14, 3.413, 13.941], [7.272, 4.986, 10.397], [5.439, 8.671, 7.718], [10.176, 9.938, 12.389], [3.94, 5.146, 5.197], [1.858, 6.798, 5.606], [3.81, 4.829, 14.302], [4.308, 0.776, 5.895], [6.209, 6.14, 10.848], [0.901, 9.032, 11.725], [6.03, 9.64, 8.869], [7.02, 7.79, 5.812], [3.463, 9.122, 11.944], [5.912, 9.804, 12.304], [7.302, 1.797, 8.281], [9.503, 8.485, 9.937], [4.41, 7.724, 5.451], [0.564, 7.515, 6.282], [8.143, 8.494, 10.898], [9.622, 7.086, 5.655], [4.414, 2.258, 5.146], [3.243, 2.284, 10.992], [9.891, 0.868, 11.587], [1.221, 1.483, 8.768], [6.127, 2.892, 8.322], [3.434, 6.524, 5.932], [5.144, 5.615, 11.903], [3.928, 3.719, 7.269], [5.436, 10.142, 5.538], [4.317, 1.161, 7.487], [8.194, 6.815, 6.406], [3.628, 3.622, 5.68], [8.135, 2.38, 6.997], [3.86, 2.102, 14.45], [0.884, 2.815, 6.264], [3.536, 6.479, 7.542], [10.164, 1.517, 9.076], [1.424, 10.497, 6.344], [8.848, 4.271, 8.51], [2.868, 0.084, 5.607], [5.616, 8.594, 6.102], [9.496, 3.461, 10.887], [0.703, 9.109, 6.025], [7.261, 7.245, 11.486], [3.104, 3.546, 12.102], [4.832, 10.148, 9.836], [10.112, 3.799, 6.176], [4.004, 2.858, 9.689], [3.692, 6.718, 9.19], [1.507, 2.741, 7.781], [2.729, 7.902, 9.811], [8.71, 9.193, 12.219], [4.609, 10.146, 11.466], [5.291, 6.799, 9.618], [8.286, 5.547, 17.399], [7.056, 8.402, 18.1], [10.119, 0.686, 21.324], [8.372, 10.07, 21.037], [7.777, 7.763, 14.799], [6.62, 9.748, 22.849], [8.37, 7.346, 20.845], [8.367, 2.096, 20.838], [0.243, 5.044, 17.851], [1.916, 3.946, 18.21], [9.939, 3.344, 18.609], [4.868, 8.6, 22.426], [10.116, 6.212, 19.315], [0.885, 9.462, 16.352], [1.368, 8.602, 22.43], [1.368, 4.823, 21.04], [6.555, 0.723, 19.075], [4.868, 10.07, 21.034], [8.368, 3.347, 22.424], [10.325, 4.544, 16.002], [8.369, 4.821, 21.038], [10.433, 6.777, 14.439], [8.405, 7.086, 18.677], [3.12, 2.055, 22.793], [3.123, 7.306, 22.802], [4.491, 3.852, 17.765], [6.619, 5.935, 21.328], [0.815, 1.764, 16.62], [6.305, 10.104, 17.312], [10.349, 10.147, 13.951], [4.866, 4.822, 21.038], [6.615, 7.307, 22.797], [6.618, 2.055, 22.791], [4.625, 9.159, 17.914], [9.526, 2.078, 14.841], [4.865, 7.347, 20.842], [3.404, 6.196, 19.198], [4.866, 2.096, 20.838], [10.115, 2.054, 22.796], [1.368, 10.071, 21.037], [3.118, 0.686, 21.322], [1.365, 7.349, 20.847], [4.689, 6.181, 16.957], [8.342, 2.032, 18.507], [8.37, 8.599, 22.428], [8.656, 6.055, 15.323], [3.117, 9.748, 22.85], [1.365, 2.098, 20.84], [4.867, 3.347, 22.423], [10.12, 9.746, 22.853], [10.116, 7.304, 22.806], [0.902, 7.567, 15.935], [10.118, 5.937, 21.331], [1.19, 2.049, 18.684], [1.367, 3.349, 22.426], [6.62, 0.684, 21.322], [3.117, 5.937, 21.33], [6.292, 8.682, 13.954], [9.816, 7.269, 17.009], [3.063, 1.282, 19.095], [5.261, 1.392, 16.878], [6.487, 4.576, 17.471], [4.956, 7.41, 18.674], [4.892, 2.13, 18.716], [6.618, 4.495, 22.851], [6.563, 6.078, 19.137], [10.092, 0.892, 19.168], [7.757, 3.084, 16.724], [6.706, 3.233, 18.987], [10.118, 4.494, 22.854], [10.033, 0.304, 15.84], [3.116, 4.495, 22.853], [5.375, 1.449, 15.076], [0.394, 3.019, 15.397], [5.896, 10.154, 15.23], [8.016, 3.075, 14.877], [4.911, 7.438, 14.351], [3.431, 5.392, 11.72], [1.548, 3.451, 14.169], [0.087, 5.073, 13.574], [3.139, 5.366, 9.92], [8.353, 0.384, 17.014], [6.654, 2.237, 14.298], [1.92, 6.143, 16.923], [2.331, 6.705, 12.14], [3.233, 5.171, 17.771], [4.975, 5.901, 15.135], [8.676, 4.539, 14.052], [2.502, 4.358, 8.537], [6.542, 5.175, 15.476]]}, "structure_after_r2SCAN": {"cell_angstrom": [10.5, 10.5, 28.0], "elements": "O Si O O O O Si O O O Si O O Si O O Si Si Si O O Si O O O Si Si O Si O O O Si O O Si Si O O Si O Si O Si O O O O Si Si O O Si O O Si O O Si O O O O O O O Si O O O Si O O O Hf O O O O O Hf O O Hf O O Hf O O O Hf O O O Hf O O O Hf O Hf O O O O O O O O O O O Hf O O Hf Hf Hf O O Hf O O Hf Hf Hf Hf Hf Hf Hf O O O Hf Hf Hf O O O O O O Hf O Al Al O Al O Al O Li O O O O O Al Al O Li O", "tags": "010010001011001101110100101100110100100110001000000100100001011101101111112212221112112212212112212111222112122222112122222121222111111121111212111111111111111111", "positions_angstrom": [[7.891, 5.193, 6.285], [9.348, 1.914, 10.451], [6.822, 0.282, 8.015], [1.609, 0.13, 7.966], [1.921, 1.681, 10.22], [0.536, 1.276, 5.844], [8.693, 3.921, 6.949], [8.406, 7.182, 7.986], [4.111, 1.286, 11.71], [0.491, 7.145, 7.879], [8.8, 4.722, 10.04], [7.86, 1.768, 9.818], [2.058, 3.404, 5.335], [9.74, 7.282, 8.925], [9.772, 6.03, 10.006], [7.144, 9.124, 9.829], [4.563, 2.6, 8.224], [2.286, 8.305, 11.339], [2.864, 3.577, 13.735], [7.246, 5.0, 10.344], [5.439, 8.671, 7.718], [10.189, 10.003, 12.352], [3.94, 5.146, 5.197], [1.858, 6.798, 5.606], [3.538, 5.067, 13.877], [4.308, 0.776, 5.895], [6.221, 6.175, 10.824], [0.918, 9.176, 11.614], [6.03, 9.64, 8.869], [7.02, 7.79, 5.812], [3.454, 9.295, 11.86], [5.963, 9.918, 12.137], [7.302, 1.797, 8.281], [9.511, 8.508, 9.9], [4.41, 7.724, 5.451], [0.564, 7.515, 6.282], [8.162, 8.522, 10.879], [9.622, 7.086, 5.655], [4.414, 2.258, 5.146], [3.216, 2.343, 10.953], [9.907, 0.953, 11.599], [1.221, 1.483, 8.768], [6.127, 2.892, 8.322], [3.434, 6.524, 5.932], [5.164, 5.68, 11.891], [3.928, 3.719, 7.269], [5.436, 10.142, 5.538], [4.317, 1.161, 7.487], [8.194, 6.815, 6.406], [3.628, 3.622, 5.68], [8.135, 2.38, 6.997], [3.581, 2.322, 14.344], [0.884, 2.815, 6.264], [3.536, 6.479, 7.542], [10.164, 1.545, 9.076], [1.424, 10.497, 6.344], [8.848, 4.271, 8.51], [2.868, 0.084, 5.607], [5.616, 8.594, 6.102], [9.492, 3.497, 10.875], [0.703, 9.109, 6.025], [7.309, 7.253, 11.433], [2.956, 3.608, 11.978], [4.821, 10.236, 9.756], [10.112, 3.799, 6.176], [3.93, 2.942, 9.636], [3.696, 6.753, 9.199], [1.507, 2.741, 7.781], [2.767, 8.003, 9.744], [8.734, 9.27, 12.157], [4.623, 10.275, 11.376], [5.306, 6.837, 9.595], [8.015, 5.793, 17.105], [6.841, 8.633, 17.64], [9.857, 1.02, 21.022], [8.11, 10.404, 20.735], [7.547, 7.967, 14.605], [6.358, 10.082, 22.546], [8.108, 7.68, 20.543], [8.105, 2.431, 20.535], [-0.035, 5.372, 17.508], [1.644, 4.275, 17.886], [9.681, 3.667, 18.294], [4.607, 8.934, 22.124], [9.852, 6.513, 18.998], [0.582, 9.641, 16.378], [1.106, 8.936, 22.127], [1.106, 5.158, 20.737], [6.309, 1.045, 18.822], [4.606, 10.405, 20.732], [8.106, 3.682, 22.121], [10.034, 4.736, 15.684], [8.108, 5.155, 20.735], [10.154, 6.964, 14.091], [8.135, 7.35, 18.371], [2.858, 2.389, 22.491], [2.862, 7.64, 22.5], [4.21, 4.164, 17.469], [6.357, 6.269, 21.026], [0.603, 2.006, 16.36], [6.07, 10.4, 17.128], [10.395, 10.149, 13.922], [4.605, 5.157, 20.736], [6.354, 7.641, 22.494], [6.356, 2.39, 22.489], [4.404, 9.495, 17.773], [9.282, 2.197, 14.566], [4.603, 7.682, 20.54], [3.111, 6.513, 18.872], [4.605, 2.431, 20.535], [9.853, 2.388, 22.494], [1.106, 10.406, 20.734], [2.856, 1.02, 21.02], [1.104, 7.684, 20.545], [4.404, 6.478, 16.63], [8.101, 2.351, 18.237], [8.108, 8.934, 22.126], [8.423, 6.209, 15.012], [2.856, 10.082, 22.547], [1.103, 2.433, 20.537], [4.605, 3.682, 22.121], [9.858, 10.08, 22.55], [9.854, 7.638, 22.503], [0.636, 7.857, 15.562], [9.856, 6.272, 21.029], [0.944, 2.395, 18.426], [1.105, 3.684, 22.123], [6.359, 1.018, 21.019], [2.856, 6.272, 21.028], [6.059, 8.888, 13.855], [9.602, 7.382, 16.636], [2.805, 1.621, 18.796], [5.053, 1.703, 16.637], [6.231, 4.841, 17.16], [4.682, 7.687, 18.393], [4.623, 2.462, 18.439], [6.356, 4.83, 22.549], [6.301, 6.389, 18.833], [9.844, 1.219, 18.862], [7.506, 3.34, 16.407], [6.448, 3.55, 18.684], [9.856, 4.829, 22.551], [9.845, 0.507, 15.744], [2.855, 4.83, 22.551], [5.14, 1.672, 14.868], [0.1, 3.202, 15.129], [5.598, 10.385, 15.054], [7.769, 3.214, 14.577], [4.625, 7.656, 14.048], [3.427, 5.536, 11.877], [1.28, 3.658, 13.931], [-0.144, 5.234, 13.339], [3.138, 5.461, 10.001], [8.118, 0.661, 16.799], [6.391, 2.399, 13.993], [1.662, 6.417, 16.505], [2.315, 6.891, 12.099], [2.952, 5.487, 17.452], [4.704, 6.142, 14.85], [8.413, 4.678, 13.739], [2.581, 4.334, 8.681], [6.249, 5.392, 15.154]]}, "run_times": ["melt and quench of 2 cells with the learned potential PET-MAD, 64 runs (162 atoms): 2,732 to 5,122 s each on 4 vCPUs (AMD EPYC, Intel Xeon).", "r²SCAN relaxation, 128 runs (162 atoms): 128 to 1,038 s each on 16 vCPUs (AMD EPYC, Intel Xeon).", "HSE06 single point, 4 runs (162 atoms): 562 to 957 s each on 16 vCPUs (AMD EPYC, Intel Xeon)."]}